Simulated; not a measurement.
{"formula": "La3PdAg2", "space_group": "Cmmm", "property": "plasma frequency and Fermi velocity", "method": {"name": "r²SCAN", "program": "The DFT code and BoltzTraP2 26.3.1", "known_error": "In our tests on 28 metals, its plasma frequencies missed the measured ones by 13% in the median and were mostly too high, most of all in the magnets Fe and FeSn, at 1.7 and 2.6 times the measured."}, "notes": ["BoltzTraP2 interpolated the bands from 513 irreducible k-points. The sums over the Fermi surface are at 300 K, without spin–orbit coupling. The plasma frequency is Drude's, unscreened. All electrons are taken to have one mean free path λ, which isn't calculated. Correlations that make electrons heavier are left out."], "values": {"plasma_frequency_eV": 4.12, "rms_fermi_velocity_1e5_m_per_s": 4.48, "resistivity_times_mean_free_path_1e-16_ohm_m2": 13.7, "lowest_plasma_frequency_eV": 3.67, "highest_plasma_frequency_eV": 4.38, "resistivity_times_mean_free_path_along_best_axis_1e-16_ohm_m2": 11.7, "resistivity_times_mean_free_path_along_worst_axis_1e-16_ohm_m2": 17.3}, "structure": {"cell": {"a": 5.299, "b": 15.97, "c": 3.766}, "sites": [["La", "2a", 0, 0, 0], ["La", "4i", 0, 0.3469, 0], ["Pd", "2c", 0.5, 0, 0.5], ["Ag", "4j", 0, 0.1819, 0.5]], "relaxed_in": "r²SCAN", "starting_structure": "a calculated one from the Alexandria database"}, "ground_state": {"method": "r²SCAN", "program": "dft", "energy_above_hull_meV_per_atom": 28, "magnetic_order": "none"}, "notes_on_the_results": {"notes": ["The plasma frequency is 4.38 eV along a, 4.28 along c and 3.67 along b, with a root mean square of 4.12. On their own k-mesh, these sums have 0.86 states per eV and atom at the Fermi level.", "The resistivity times λ is 11.7 × 10⁻¹⁶ Ω m² along a, 13.3 along c and 17.3 along b, with a harmonic mean of 13.7."]}, "run_times": {"this_property": ["r²SCAN single point with band energies (6 atoms, 288 k-points, bands at 85 k-points): 18 s on 4 vCPUs (AMD EPYC).", "r²SCAN single point with band energies, 4 runs (6 atoms, 288 k-points): from 11 s (bands at 224 k-points) to 17 s (bands at 320 k-points) on 16 vCPUs (AMD EPYC), summing to 56 s.", "BoltzTraP2, band interpolation and Boltzmann transport, 3 runs (6 atoms, 6 bands): from 4 s (85 irreducible k-points) to 6 s (513 irreducible k-points) on 4 vCPUs (AMD EPYC), summing to 15 s.", "Together these used 17 vCPU-minutes."]}}